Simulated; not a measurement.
{"formula": "CaLaBi6", "space_group": "P4/mmm", "property": "orbital make-up of the electronic states", "method": {"name": "r²SCAN+rVV10, with Löwdin's projections of the states", "program": "our DFT code", "known_error": "In our tests on 61 crystals, our DFT code and VASP agreed within 0.05 eV on a centre and 1 point on a share nine times in ten, but another choice of orbitals often changes a share by 10 to 60% of itself, and typically moves a centre by 0.1 eV, or by 0.3 for an early metal's d and 0.7 for a metal's p."}, "notes": ["Our DFT code projects the states on free atoms' orbitals, made orthogonal by Löwdin's method, and our own script averages over energy, so counts and shares are approximate.", "A shell's centre is the mean energy of the middle 80% of its filled states, over all its element's atoms, and its marks are the means around their 10% and 90% points. Its count includes its share of the bonds, so a formally empty shell has one too.", "Energies are from the Fermi level, and states are counted down to −12 eV, or −17 for La 5d, Bi 6s and Bi 6p. A shell may have gaps between its marks, so its centre is a mean and needn't be a level. Weight in a distant band can pull a mark far out, and the centre too.", "Densities of states are of both spins, and are converged to about 5%, except beside narrow peaks and in dips. Those at the Fermi level are averaged over about 0.1 eV, so beside a steep edge they take in its tail.", "The rest of the states lies in shells that aren't named, such as most elements' outer s, or in no orbital, as between the atoms. Most metals' empty p shells aren't projected on, so their neighbours' counts and shares take in part of that weight.", "The empty d shell of Ca is projected on for the shares, and not for the counts.", "The d shells of Ca and La are wide enough to take in part of the neighbours' states, so their weight in the filled states and at the Fermi level can be too high.", "The f shell of La is empty in the free atom, so its count is mixed in from other states, and its weight in the filled states and at the Fermi level depends much on the projection.", "These states are calculated without spin–orbit coupling, which would split Bi 6p."], "values": {"filled_shells": {"La 5d": {"electrons_per_atom": 2.1, "centre_eV": null, "lower_mark_eV": null, "upper_mark_eV": -0.5}, "La 4f": {"electrons_per_atom": 0.2, "centre_eV": -1.12, "lower_mark_eV": -4.3, "upper_mark_eV": -0.1}, "Bi 6s": {"electrons_per_atom": 1.9, "centre_eV": -10.92, "lower_mark_eV": -12.5, "upper_mark_eV": -6.4}, "Bi 6p": {"electrons_per_atom": 3.3, "centre_eV": -2.73, "lower_mark_eV": -5.8, "upper_mark_eV": -0.6}}, "states_at_the_fermi_level_per_eV_per_atom": 0.48, "mean_states_per_eV_per_atom_in_ranges_from_the_fermi_level": {"−1.5 to 0 eV": 0.59, "−0.3 to 0 eV": 0.48, "0 to 0.3 eV": 0.51, "0 to 1.5 eV": 0.5}, "shares_at_the_fermi_level_percent": {"Bi 6p": 70, "La 5d": 11, "Ca 3d": 5, "Bi 6s": 5, "La 4f": 5, "the rest": 4}, "states_at_the_fermi_level_per_eV_per_atom_of_its_element": {"Ca 3d": 0.19, "La 5d": 0.43, "La 4f": 0.19, "Bi 6s": 0.031, "Bi 6p": 0.45}}, "structure": {"cell": {"a": 4.929, "c": 10.043}, "sites": [["Ca", "1a", 0, 0, 0], ["La", "1b", 0, 0, 0.5], ["Bi", "1c", 0.5, 0.5, 0], ["Bi", "1d", 0.5, 0.5, 0.5], ["Bi", "4i", 0, 0.5, 0.2458]], "relaxed_in": "r²SCAN+rVV10", "starting_structure": "a calculated one from the Alexandria database"}, "ground_state": {"method": "r²SCAN+rVV10", "program": "our DFT code", "energy_above_hull_meV_per_atom": 39, "magnetic_order": "none"}, "notes_on_the_results": {"notes": ["Part of La 5d lies far down, among the s bands, which pull its lower mark down to −9.6 eV, and can pull its centre too, which comes out at −2.77 eV, so neither is given as a value.", "Within 1.5 eV of the Fermi level the density of states, per eV and atom and averaged over about 0.1 eV, is highest (0.79) at −1.25 eV. It stays above half of that from −1.48 to +0.62 eV. Within 1.5 eV of the Fermi level it is lowest (0.29) at the lower end of that range.", "The remaining notes are on the crystal's structure and ground state.", "Spin–orbit coupling takes the ground state's density of states at the Fermi level from 0.48 to 0.60 per eV per atom."]}, "run_times": {"this_property": ["Our DFT code, r²SCAN+rVV10 single point with density of states, 2 runs (8 atoms, 196 k-points, 1,183-point k-mesh for the density of states): 17 to 19 s each on 16 vCPUs (AMD EPYC).", "Of these, the runs added for the analysis of the shells (methods run: r²SCAN+rVV10) used 5.1 vCPU-minutes.", "Of these, the runs added for the analysis of the Fermi level (methods run: r²SCAN+rVV10) used 4.5 vCPU-minutes.", "A calculation may also rest on runs that weren't added for it."]}}